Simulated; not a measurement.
{"formula": "TiTaNi14", "space_group": "P4/mmm", "property": "magnetocrystalline anisotropy and orbital moments", "method": {"name": "r²SCAN with spin–orbit coupling, in the projected form, by second variation, summed by tetrahedra, without the spins' canting", "program": "dft", "known_error": "On 20 ferromagnetic metals in our tests, given their measured structures and orders, it had the measured easy direction for 16 and the anisotropy constant within a factor of two for 10, but another order can reverse its sign. r²SCAN has no unique form for spins that can tilt. On 60 random magnets with small cells, in the DFT code but with smearing, older PAW data and coarser k-meshes, the spin–orbit part in its multicollinear form, which we trust less, differed from the projected form's by a median of 21%, and had the other sign for 6."}, "notes": ["With so heavy an element, second variation can be a third off a self-consistent result.", "The anisotropy is for 0 K, and includes the dipolar energy. We haven't tested the orbital moments against measurements.", "An element's sites are numbered as they come in the structure.", "The remaining notes are on the crystal's structure and ground state.", "r²SCAN can give a metal moments that are too large, or that the real one lacks, and can choose the wrong order."], "caution": "Some of these results are doubtful; see the notes after them.", "structure": {"cell": {"a": 5.029, "c": 7.057}, "sites": [["Ti", "1a", 0, 0, 0], ["Ta", "1c", 0.5, 0.5, 0], ["Ni", "1b", 0, 0, 0.5], ["Ni", "1d", 0.5, 0.5, 0.5], ["Ni", "2e", 0, 0.5, 0.5], ["Ni", "2f", 0, 0.5, 0], ["Ni", "8r", 0.2485, 0.2485, 0.2576]], "relaxed_in": "r²SCAN", "starting_structure": "a calculated one from the Alexandria database"}, "values": {"anisotropy_constant_MJ_per_m3": 0.0072, "anisotropy_energy_meV_per_magnetic_atom": 0.002, "easy_axis": "c", "hard_axis": "b", "direction_is_clear_of_the_k_point_error": false, "spin_magnetisation_T": 0.37, "orbital_moments_μB": {"spins along c": {"Ti": -0.002, "Ta": 0.0, "Ni1": 0.073, "Ni2": 0.079, "Ni3": 0.043, "Ni5": 0.026}, "spins along a": {"Ti": -0.003, "Ta": -0.002, "Ni1": 0.082, "Ni2": 0.075, "Ni3": 0.048, "Ni5": 0.022}}}, "ground_state": {"method": "r²SCAN", "program": "dft", "energy_above_hull_meV_per_atom": 33, "magnetic_order": "ferromagnetic"}, "notes_on_the_results": {"notes": ["Spin–orbit coupling is added to the collinear state by second variation. In r²SCAN the spin moments within atomic spheres are Ti −0.15; Ta −0.08; Ni1 0.95; Ni2 1.01; Ni3 0.79 and 0.68; Ni4 0.06 and 0.03; Ni5 0.38 μB. The magnetic atoms are taken to be those of Ni1, Ni2 and Ni3.", "The easiest direction comes out as c. Spins along a cost 0.0020 meV per magnetic atom more, and along b, the hardest, 0.0269. The barrier between the first two is K = 0.007 MJ/m³, to within about 0.040 from the k-points and how they are summed. K is too near its error, so which direction is easier isn't settled. The order has less symmetry than the crystal, and these directions are for one of its domains.", "In meV per magnetic atom, the energy along a less that along c is made of +0.0060 from spin–orbit coupling in second variation with smearing, +0.0050 from removing the smearing and −0.0089 from the dipolar fields between the atoms (without a sample's shape). Half the change in each element's spin–orbit energy is Ti −0.0002, Ta +0.0057, Ni +0.0033. That splits what two elements cause together equally between them, and would add up to the first part if second order were exact. Here the shares add up to +0.0089, which is far from it, so they are at best a rough guide to which element causes the anisotropy.", "Orbital moments are means over a site's atoms, projected on orthogonalised (Löwdin) atomic orbitals, in second variation, and positive where parallel to the atom's spin.", "The anisotropy field 2|K|/M would be 0.049 T and the hardness 0.26, but no field, magnetic hardness or energy product is given as a value, since K's sign isn't settled.", "The dipolar part is summed over the spin density of the run without spin–orbit coupling. It leaves out each atom's field on itself, taking an atom to be all the points that lie nearest to it.", "In its projected form, r²SCAN sees the spin density only along the direction that is being tested, so a tilt of the spins away from that direction has no exchange field. Symmetry lets the spins cant when they lie along some of these directions. The projected form leaves out the energy of that canting, which can exceed the whole anisotropy, and reverse its sign.", "The finest k-mesh has 1,728 points. The directions' energies are summed on it by tetrahedra, which have no smearing but converge more slowly with the k-mesh. The density, the spin and orbital moments and the elements' shares have a Gaussian smearing of 0.1 eV. The PAW data and the cutoff, of 528 eV, are the defaults of the DFT code.", "The remaining notes are on the crystal's structure and ground state.", "In its magnetic order, a distortion shifts atoms by up to 0.01 Å, which is averaged out in the structure that is given."]}, "run_times": {"this_property": ["r²SCAN single point (16 atoms, 216 k-points, spin-polarised): 48 s on 8 vCPUs (Intel Xeon).", "NumPy and SciPy, dipolar sum over the spin density: 8 s on 8 vCPUs (Intel Xeon).", "r²SCAN single point with force-theorem magnetic anisotropy, continued from the converged state (16 atoms, 216 k-points, 1,728-point k-mesh for the non-self-consistent bands, spin-polarised): 7.1 min on 8 vCPUs (Intel Xeon).", "Together these used 64 vCPU-minutes."]}}